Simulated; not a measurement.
{"material": "amorphous Al₂SiO₅", "defect": "Hf in place of Al", "method": "These results are calculated by density functional theory, in the hybrid HSE06 unless a key names another functional. The film is modelled by 6 periodic cells, with no surface, which were chosen from 8 for a low energy, a wide gap and few dangling bonds. First the learned potential PET-MAD-S 1.6 quenched them from the melt at about 70 K/ps, with springs to keep hot anions from pairing. r²SCAN then aged each by keeping whichever of over 100 local disturbances lowered it, and r²SCAN+rVV10 relaxed it to zero stress. Plain r²SCAN then relaxed its atoms once more. Each site is a random Al atom of a cell. The film only relaxes about the defect, and isn't melted or annealed with it, so an impurity that was there during growth may be bonded otherwise. Our plane-wave PAW DFT code relaxed each charge at fixed volume and spin, first in r²SCAN (500 eV) from distorted starts and from the neighbouring charges' structures, and then in HSE06 (450 eV) from the best of those, at the k-point (¼, ¼, ¼), with Γ too for the band edges. Spin–orbit coupling and zero-point motion are left out. Charged cells have Kumagai and Oba's correction, and vertical levels that of Gake et al., both in our own code, with the film's dielectric constants from perturbation theory in r²SCAN, at Γ in one to three of its cells.", "known_error": "In our tests, mostly on vacancies, H and main-group guests in oxides and nitrides, a site's thermodynamic level in HSE06 moved by 0.05 eV in VASP at the same structures (root mean square), by 0.2 in a cell four times as large, and by 0.2 with 60% more starts, which moved a mean of six sites by 0.1. Most hardly moved, and a few by 1 eV or more. Those starts moved HSE06's vertical levels by 0.4 eV, and formation energies in both HSE06 and r²SCAN by 0.2, apart from two sites in Si₃N₄. Where we compared them, HSE06's gaps of such cells lay from about 1.5 eV under measured ones (SiO₂ and AlN) to about 1 over (Nb₂O₅), so whether a level near an edge is in a real film's gap isn't settled.", "check_against_measurements": "In HSE06, eleven vertical levels in amorphous oxides were 0.9 eV from measured absorption, photoemission and detrapping energies (root mean square), which misses our bar of 0.6, though an absorption also has the attraction that these leave out. The error in a change was 1.2 eV, against 2.1 for predicting none. HSE06's thermodynamic levels in two silicate glasses failed against redox potentials in melts: under 80% of pairs were in order, and changes were worse than predicting none. A melt compensates each charge and these cells don't, and the errors follow the defect's charge, by about 1 eV for each unit.", "warnings": ["Some of these results are doubtful; see the notes after them."], "definitions": "A level is the Fermi level at which two relaxed charges are equal in energy, whatever barrier lies between them. A vertical level keeps the atoms of its first charge, and has no attraction between electron and hole. Each method's edges are its own highest filled and lowest empty levels of the same cell with nothing added. They can be tail states, and they and the film's own traps can lie on the miscoordinated atoms that a fast quench leaves. U is the level at which a charge gains an electron less that at which it loses one. It is given only at sites where every carrier is on or beside the defect, and the spin on the Hf changes in both steps with no bond between anions made or broken, so its mean needn't be the difference of the mean levels. A carrier counts as spread if under about half of it lies in a sphere of 15 atoms' volume. So small a cell can't hold a shallow, hydrogen-like state. A state with no unpaired electron is spin-restricted. Each method has its own state of each charge, which is the lowest that it found, except that one with a spread carrier has to be 0.7 eV lower to count, and one with a carrier trapped elsewhere 0.5 eV. Charges that weren't tried can be lower, as the film itself can trap further carriers. A bond is any contact within 0.45 Å of the covalent radii's sum that no third atom bridges at over 80°. Formation energies have the Fermi level at the method's own valence edge, and exchange atoms with hcp Hf and fcc Al. They leave out what the glass itself gained, where undoing the defect shows a gain. If the Hf held all the change, its formal valence would be the charge plus 3. An atom's spin or share is that in its Voronoi cell.", "charges_tried": ["+1", "0", "−1"], "site": "3 of 6", "place_angstrom": [4.49, 10.91, 2.69], "bonds_of_the_Al_that_was_there_in_r2scan": "O at 1.81, O at 1.86, O at 1.86, O at 1.91, O at 1.96 Å", "the_host_cells_atoms_by_number_of_bonds_in_r2scan": {"Al": {"4": 16, "5": 12}, "O": {"2": 29, "3": 41}, "Si": {"4": 13, "5": 1}}, "structure_before_relaxing_made_from_the_r2scan_host": {"lattice_angstrom": [[10.836, -0.052, -0.068], [-0.042, 11.033, 0.379], [-0.039, 0.373, 11.604]], "positions_angstrom": {"Al1": [7.6, 1.71, 7.31], "Al2": [3.92, 1.87, 10.89], "Al3": [9.33, 0.58, 4.63], "Al4": [1.07, 10.72, 7.01], "Al5": [8.08, 1.33, 10.91], "Al6": [3.64, 9.95, 5.71], "Al7": [3.08, 2.95, 3.03], "Al8": [7.51, 7.66, 7.08], "Al9": [2.18, 7.51, 7.16], "Al10": [1.83, 11.22, 3.83], "Al11": [6.96, 8.62, 1.97], "Al12": [2.19, 4.21, 10.55], "Al13": [5.76, 9.87, 7.3], "Al14": [10.49, 7.97, 8.12], "Al15": [3.35, 7.99, 3.95], "Al16": [9.15, 9.67, 6.65], "Al17": [6.52, 4.99, 7.15], "Al18": [3.69, 4.76, 7.68], "Al19": [0.63, 6.58, 3.05], "Al20": [6.01, 3.89, 3.07], "Al21": [1.27, 1.67, 9.15], "Al22": [0.73, 4.82, 7.98], "Al23": [4.48, 9.98, 11.96], "Al24": [3.67, 1.08, 7.48], "Al25": [9.79, 9.84, 0.86], "Al26": [8.98, 8.54, 3.68], "Al27": [6.01, 0.95, 4.86], "O28": [10.24, 7.44, 3.68], "O29": [5.06, 4.54, 6.18], "O30": [5.78, 8.12, 7.89], "O31": [2.93, 9.26, 12.14], "O32": [4.68, 3.32, 11.36], "O33": [6.28, 11.39, 8.22], "O34": [3.66, 9.77, 3.82], "O35": [6.63, 1.58, 10.04], "O36": [5.32, 7.27, 10.34], "O37": [10.09, 2.98, 1.81], "O38": [1.07, 9.0, 7.48], "O39": [0.77, 4.08, 6.37], "O40": [5.44, 10.29, 5.57], "O41": [0.46, 4.22, 11.29], "O42": [1.55, 10.29, 2.42], "O43": [3.02, 5.22, 11.67], "O44": [6.98, 7.52, 0.69], "O45": [7.69, 6.14, 8.09], "O46": [8.68, 1.22, 3.03], "O47": [7.25, 7.9, 3.64], "O48": [4.18, 0.28, 0.52], "O49": [7.74, 1.16, 5.55], "O50": [2.31, 2.41, 10.42], "O51": [10.23, 0.45, 0.96], "O52": [0.27, 0.42, 9.72], "O53": [9.72, 9.72, 8.47], "O54": [9.01, 9.88, 4.8], "O55": [10.26, 11.16, 6.45], "O56": [3.3, 7.43, 8.5], "O57": [2.97, 8.24, 5.68], "O58": [4.37, 3.88, 2.26], "O59": [5.69, 5.25, 0.71], "O60": [5.45, 10.11, 10.52], "O61": [1.9, 0.93, 7.68], "O62": [3.3, 1.22, 3.03], "O63": [0.28, 3.15, 8.94], "O64": [5.45, 9.47, 1.87], "O65": [0.24, 5.54, 1.71], "O66": [1.48, 5.52, 4.14], "O67": [8.82, 10.72, 10.93], "O68": [1.76, 3.27, 1.99], "O69": [2.75, 5.69, 6.45], "O70": [9.67, 4.9, 9.25], "O71": [4.7, 1.49, 6.03], "O72": [7.65, 5.92, 10.69], "O73": [6.75, 6.55, 5.87], "O74": [0.23, 9.13, 12.43], "O75": [4.26, 1.16, 9.24], "O76": [7.45, 0.59, 0.84], "O77": [3.0, 3.52, 4.79], "O78": [11.04, 1.0, 3.51], "O79": [6.07, 0.63, 3.05], "O80": [3.57, 3.02, 7.27], "O81": [3.94, 10.32, 7.51], "O82": [6.73, 5.32, 3.59], "O83": [9.31, 7.89, 6.76], "O84": [5.51, 2.81, 4.39], "O85": [8.62, 9.25, 2.06], "O86": [2.08, 10.88, 5.56], "O87": [7.45, 9.45, 6.97], "O88": [6.99, 2.94, 2.04], "O89": [8.87, 1.14, 8.38], "O90": [9.55, 7.43, 9.52], "O91": [2.03, 7.73, 2.71], "O92": [0.68, 6.58, 7.8], "O93": [9.08, 2.73, 10.78], "O94": [2.31, 4.74, 8.9], "O95": [7.19, 3.38, 7.35], "O96": [5.13, 5.57, 8.38], "O97": [4.78, 7.05, 3.93], "Si98": [5.76, 0.45, 9.37], "Si99": [4.46, 3.11, 5.73], "Si100": [4.83, 7.16, 8.81], "Si101": [6.31, 6.68, 4.28], "Si102": [10.15, 1.42, 2.19], "Si103": [8.62, 6.16, 9.44], "Si104": [10.14, 3.61, 10.1], "Si105": [9.62, 10.96, 9.47], "Si106": [6.41, 6.71, 11.4], "Si107": [1.71, 8.96, 1.54], "Si108": [1.9, 4.72, 5.42], "Si109": [0.46, 4.01, 1.42], "Si110": [4.44, 4.26, 0.63], "Si111": [7.24, 1.39, 2.17], "Hf112": [4.49, 10.91, 2.69]}}, "gap_in_hse06_ev": 5.9, "gap_in_r2scan_ev": 4.75, "levels": [{"charges": "+1/0", "above_valence_edge_in_hse06_ev": 5.3, "below_conduction_edge_in_hse06_ev": 0.61, "above_valence_edge_in_r2scan_ev": 4.39}, {"charges": "0/−1", "above_valence_edge_in_hse06_ev": 4.87, "below_conduction_edge_in_hse06_ev": 1.03, "above_valence_edge_in_r2scan_ev": 3.99}, {"charges": "+1/−1", "above_valence_edge_in_hse06_ev": 5.09, "below_conduction_edge_in_hse06_ev": 0.82, "above_valence_edge_in_r2scan_ev": 4.19}], "vertical_levels": [{"from_charge": "0", "to_charge": "+1", "above_valence_edge_in_hse06_ev": 3.85, "below_conduction_edge_in_hse06_ev": 2.05}, {"from_charge": "−1", "to_charge": "0", "above_valence_edge_in_hse06_ev": 2.5, "below_conduction_edge_in_hse06_ev": 3.4}], "u_by_charge_in_hse06_ev": {"0": -0.42}, "states_in_hse06": [{"charge": "+1", "unpaired_electrons": 0, "lowest_of_the_charges_tried_at_fermi_levels": "below 5.09 eV", "formation_energy_in_r2scan_ev": -3.21, "correction_included_in_hse06_ev": 0.51, "bonds_of_the_added_Hf": "O at 1.94, O at 2.06, O at 2.09, O at 2.11, O at 2.14, O at 2.33 Å", "unpaired_electrons_tried_in_either_method": [0], "starts": {"HSE06": 1, "r²SCAN": 9}, "largest_force_ev_per_angstrom": 0.015, "relaxed_positions_of_atoms_that_moved_over_0.15_angstrom": {"Al9": [2.18, 7.55, 7.35], "Al10": [1.71, 11.33, 3.88], "Al15": [3.19, 7.64, 4.13], "Al23": [4.5, 9.84, 11.73], "O34": [3.76, 9.39, 3.89], "O39": [0.76, 4.27, 6.3], "O42": [2.02, 10.42, 2.39], "O44": [7.16, 7.35, 0.69], "O48": [4.18, 0.16, 0.25], "O56": [3.34, 7.49, 8.65], "O57": [2.91, 8.17, 5.82], "O60": [5.45, 10.03, 10.3], "O62": [3.23, 1.29, 3.19], "O64": [5.5, 9.34, 1.65], "O66": [1.78, 5.92, 4.25], "O69": [2.81, 5.73, 6.58], "O74": [0.29, 9.31, 12.56], "O97": [4.72, 6.84, 4.03], "Si108": [1.98, 4.89, 5.47], "Hf112": [4.32, 10.76, 2.64]}}, {"charge": "0", "unpaired_electrons": 1, "carriers": "on or beside the defect", "formation_energy_in_r2scan_ev": 1.18, "bonds_of_the_added_Hf": "O at 2.02, O at 2.07, O at 2.17, O at 2.17, O at 2.23, O at 2.37 Å", "atoms_with_most_spin": [{"atom": "Hf112", "spin": 0.58}], "unpaired_electrons_tried_in_either_method": [1], "starts": {"HSE06": 1, "r²SCAN": 11}, "largest_force_ev_per_angstrom": 0.031, "relaxed_positions_of_atoms_that_moved_over_0.15_angstrom": {"Al2": [3.97, 1.93, 10.71], "Al23": [4.47, 9.81, 11.68], "O31": [2.95, 9.08, 12.07], "O34": [3.73, 9.68, 3.96], "O42": [2.0, 10.42, 2.33], "O44": [7.15, 7.41, 0.64], "O48": [4.08, 0.13, 0.07], "O60": [5.4, 10.04, 10.23], "O62": [3.13, 1.33, 3.2], "O64": [5.51, 9.4, 1.55], "O74": [0.3, 9.26, 12.57], "O75": [4.3, 1.25, 9.08], "O79": [6.22, 0.52, 3.13], "Hf112": [4.3, 10.96, 2.45]}}, {"charge": "−1", "unpaired_electrons": 0, "carriers": "on or beside the defect", "lowest_of_the_charges_tried_at_fermi_levels": "above 5.09 eV", "formation_energy_in_r2scan_ev": 5.17, "correction_included_in_hse06_ev": 0.02, "bonds_of_the_added_Hf": "O at 2.07, O at 2.08, O at 2.09, O at 2.11, O at 2.16, O at 2.35 Å", "unpaired_electrons_tried_in_either_method": [0, 2], "starts": {"HSE06": 1, "r²SCAN": 23}, "largest_force_ev_per_angstrom": 0.021, "relaxed_positions_of_atoms_that_moved_over_0.15_angstrom": {"Al2": [3.82, 1.87, 10.77], "Al3": [9.04, 0.56, 4.76], "Al10": [1.89, 11.36, 3.82], "Al12": [2.36, 4.21, 10.6], "Al23": [4.39, 9.75, 11.65], "Al25": [9.8, 9.99, 1.02], "O31": [2.92, 8.98, 12.11], "O32": [4.22, 3.48, 11.26], "O34": [3.91, 9.58, 3.93], "O35": [6.58, 1.49, 10.2], "O37": [10.15, 3.1, 1.72], "O42": [2.11, 10.37, 2.37], "O43": [2.98, 5.5, 11.66], "O44": [7.13, 7.37, 0.66], "O46": [9.01, 1.48, 3.36], "O48": [3.93, 0.03, 0.05], "O49": [7.63, 1.16, 5.68], "O51": [10.4, 0.48, 1.23], "O54": [8.83, 9.84, 4.89], "O60": [5.37, 10.04, 10.23], "O62": [3.36, 1.35, 3.07], "O64": [5.47, 9.34, 1.51], "O68": [1.86, 3.46, 1.8], "O71": [4.6, 1.46, 5.91], "O74": [0.28, 9.31, 12.65], "O75": [4.28, 1.28, 9.13], "O76": [7.74, 0.67, 0.98], "O78": [11.53, 1.45, 3.36], "O79": [6.21, 0.5, 3.15], "O87": [7.48, 9.44, 7.19], "O97": [4.74, 6.88, 3.97], "Si102": [10.24, 1.6, 2.36], "Si110": [4.3, 4.41, 0.66], "Si111": [6.5, 1.39, 1.7], "Hf112": [4.4, 10.92, 2.44]}}], "notes_on_the_results": {"warnings": ["HSE06 often shares a hole between two O in silica, as at five of our six sites of Al there, where spin resonance finds it on one."]}}